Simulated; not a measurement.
{"formula": "Sc2Ag3In3", "space_group": "Pmmm", "property": "Bader charges", "method": {"name": "r²SCAN, with Bader's analysis of the density", "program": "our DFT code", "known_error": "In our tests on over 100 crystals, our DFT code's and VASP's mean charges of an element differed by 0.01 e in the median, and by about 0.3 e at most, in perchlorates, where our DFT code's match a calculation with all the electrons."}, "notes": ["Sites are numbered by element in the order of the structure's list, and are given only where an element's atoms differ by 0.05 e or more.", "A Bader charge is not an oxidation state: in a salt it's usually smaller, and in an alloy it also counts how the atoms share the space.", "Our own script averages the atoms' charges, and gives any maximum of the density on a bond between two like atoms of a non-metal or metalloid to those atoms.", "Electrons between the atoms, as in an electride, count as an atom's unless the density has a maximum there."], "structure": {"cell": {"a": 4.291, "b": 4.41, "c": 8.651}, "sites": [["Sc", "2q", 0, 0, 0.247], ["Ag", "1b", 0.5, 0, 0], ["Ag", "2t", 0.5, 0.5, 0.2453], ["In", "1d", 0.5, 0, 0.5], ["In", "1e", 0, 0.5, 0], ["In", "1g", 0, 0.5, 0.5]], "relaxed_in": "r²SCAN", "starting_structure": "a calculated one from the Alexandria database"}, "values": {"mean_charges_e": {"Sc": 1.49, "Ag": -0.64, "In": -0.35}, "charges_of_unlike_sites_e": {"In1": -0.44, "In2": -0.27, "In3": -0.34}, "mean_basin_volumes_Å3": {"Sc": 12.3, "Ag": 22.5, "In": 23.8}}, "ground_state": {"method": "r²SCAN", "program": "our DFT code", "energy_above_hull_meV_per_atom": 89, "magnetic_order": "none"}, "run_times": {"this_property": ["Our DFT code, r²SCAN single point with Bader charges (8 atoms, 512 k-points): 57 s on 4 vCPUs (Intel Xeon)."]}}